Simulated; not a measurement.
{"formula": "Ba3MgSb2O9", "space_group": "P6_3/mmc", "property": "point defect", "of": {"defect": "Si on Sb's site"}, "method": {"name": "HSE06 supercell at one k-point, with the atoms held where r²SCAN left them after a search in PBEsol, and corrected for its size", "program": "VASP 6.6.1, with our DFT code for the band gap and the permittivities, and pydefect 0.10.1 for the correction", "known_error": "Only two deep acceptors' levels were checked, which were 0.06 and 0.13 eV deeper than measured; it binds localised holes less deeply than our study in r²SCAN, by up to 2 eV in the widest gaps."}, "notes": ["Charges from +3 to −1 were calculated, in a supercell of 90 atoms whose images lie 10.1 Å apart. There, at one mean-value k-point, away from Γ, VASP relaxed 17 defect structures with PBEsol, and then, with r²SCAN, the best at each charge that the defect held. A relaxation stops, often at its first step in the second functional, once it is predicted to gain under 4 meV more in the first or 8 meV in the second, and that gain is counted. One that runs out of steps may have up to 50 meV left. The size correction (after Kumagai and Oba) uses a static permittivity of 16 to 20 by axis.", "VASP then ran HSE06 on four of the defect's structures and on the perfect cell, with the atoms held. Those are the states that were stable in r²SCAN or might become so, and the hybrid hasn't tested any other charge. The valence-band top is the perfect cell's highest level, moved by r²SCAN's step from its k-point to the true top, and the gap of 4.8 eV is HSE06's by our DFT code. These values leave out spin–orbit coupling, which hardly changes the ground state's gap.", "This Si has no valence electron left to give once the defect's charge is −1, so at +1 the further holes are on the host's atoms. Only the nearest neighbours are listed, so longer bonds may be left out.", "The remaining notes are on the crystal's structure and ground state.", "The gap in r²SCAN is typically 20 to 30% too narrow, by our tests."], "caution": "Some of these results are doubtful; see the notes after them.", "structure": {"cell": {"a": 5.859, "c": 14.459}, "sites": [["Ba", "2b", 0, 0, 0.25], ["Ba", "4f", "1/3", "2/3", 0.0891], ["Mg", "2a", 0, 0, 0], ["Sb", "4f", "1/3", "2/3", 0.6512], ["O", "6h", 0.5185, 0.037, 0.25], ["O", "12k", 0.1692, 0.3384, 0.5837]], "relaxed_in": "r²SCAN", "starting_structure": "a measured one from the Crystallography Open Database"}, "values": {"host_band_gap_eV": 4.82, "stable_charges": [1, 0, -1], "transition_levels": [{"charges": "+1/0", "above_valence_band_eV": 1.2, "below_conduction_band_eV": 3.62}, {"charges": "0/-1", "above_valence_band_eV": 1.47, "below_conduction_band_eV": 3.35}]}, "ground_state": {"method": "r²SCAN", "program": "our DFT code", "energy_above_hull_meV_per_atom": 0, "magnetic_order": "none"}, "notes_on_the_results": {"notes": ["As the Fermi level rises through the gap, the defect's charge goes from +1 to 0, then −1. (+1/0) lies 1.20 eV above the valence-band top and 3.62 eV below the conduction-band bottom. (0/−1) lies 1.47 eV above the valence-band top and 3.35 eV below the conduction-band bottom.", "Counting from the valence-band top, the study from r²SCAN's energies, in the same gap, has (+1/0) unsettled at 0.62 eV; (0/−1) at 1.88 eV. That study's energy at a charge of 0 isn't plain r²SCAN's, whose self-interaction tends to spread a carrier. The trapped hole's energy is taken from its orbital, as calculated in the same structure without that carrier.", "At a charge of −1, it has 6 O at 1.74 to 2.02 Å, where Sb had 6 O at 1.93 to 2.07 Å. At a charge of 0, with one unpaired electron and 90% of the atoms' spin on two O, it has 5 O at 1.66 to 1.80 Å, where Sb had 6 O at 1.93 to 2.07 Å (of which 1 O is now 2.66 Å away), and lies 0.3 Å off the site. At a charge of +1, it has 5 O at 1.62 to 1.78 Å, where Sb had 6 O at 1.93 to 2.07 Å (of which 1 O is now 2.73 Å away), and lies 0.5 Å off the site, and two O have formed a bond of 1.55 Å.", "With self-interaction taken out, the study in r²SCAN traps a hole 1.88 eV from the valence-band top, at a charge of 0. Methods can differ by half an eV or more on such a carrier, even on one structure.", "HSE06 often makes so wide a gap too narrow, by a few tenths of an eV or, in the widest, by over 2 eV, so levels may lie further from one edge or both than is given, and one just inside the true gap may be missed."]}, "run_times": {"this_property": ["Our DFT code, HSE06 single point with band energies (30 atoms, 32 k-points, bands at 1 k-point): 1.9 min on 16 vCPUs (AMD EPYC).", "Our DFT code, r²SCAN single point with band energies (30 atoms, 50 k-points, bands at 4 k-points): 24 s on 4 vCPUs (AMD EPYC).", "Our DFT code, r²SCAN DFPT Γ-point phonons, permittivity and Born charges with their ground state (30 atoms, 32 k-points, further k-points of its own for the field's response): 2.5 min on 16 vCPUs (Intel Xeon).", "pydefect, finite-size charge corrections, 30 runs: 2 to 4 s each on 4 vCPUs, summing to 82 s.", "Its runs, timed or not, include those on the perfect crystal, and the semilocal search for the defect's structures."]}}